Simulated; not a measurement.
{"formula": "Na3Ce2ZrSe6", "space_group": "C2/m", "property": "band gap", "method": {"name": "HSE06, without phonons or spin–orbit coupling", "program": "dft", "known_error": "We have no test on such magnets, and in our tests on 44 magnetic insulators of 3d metals HSE06 missed the measured gap by 0.7 eV on average."}, "notes": ["Whether the gap is direct is judged in the zone of the magnetic cell, which is twice as large as the crystal's primitive cell and folds its bands.", "The remaining notes are on the crystal's structure and ground state.", "r²SCAN leaves the 4f electron of trivalent Ce at the Fermi level, which can make an insulator a metal. A partly filled 4f shell has several states in r²SCAN, and a calculation can end in one that is up to 0.1 eV per atom above the lowest.", "r²SCAN+rVV10 can choose the wrong magnetic order, or give one to a crystal that really has none."], "structure": {"cell": {"a": 7.276, "b": 12.353, "c": 7.284, "beta": 108.74}, "sites": [["Na", "2a", 0, 0, 0], ["Na", "4g", 0, 0.3318, 0], ["Ce", "4h", 0, 0.1713, 0.5], ["Zr", "2d", 0, 0.5, 0.5], ["Se", "4i", 0.266, 0, 0.7293], ["Se", "8j", 0.24, 0.3435, 0.7397]], "relaxed_in": "r²SCAN+rVV10", "starting_structure": "a calculated one from the Alexandria database"}, "values": {"band_gap_eV": 0.56, "gap_type": "indirect, but nearly direct", "least_direct_gap_eV": 0.59}, "ground_state": {"method": "r²SCAN+rVV10", "program": "dft", "energy_above_hull_meV_per_atom": 38, "band_gap_eV": 0.13, "magnetic_order": "antiferromagnetic"}, "run_times": {"this_property": ["HSE06 single point with band energies, 3 runs (24 atoms, 12 k-points, spin-polarised): from 13 min to 23 min (both of those: bands at 4 k-points) on 32 vCPUs (Intel Xeon), summing to 49 min.", "PBEsol+U single point, 2 runs (24 atoms, 4 k-points, spin-polarised): 39 to 81 s each on 4 vCPUs (Intel Xeon).", "PBEsol+U search for the lowest filling of the orbitals (24 atoms, 4 k-points, spin-polarised, light settings): 2.5 min on 4 vCPUs (Intel Xeon).", "Together these used 27 vCPU-hours."]}}